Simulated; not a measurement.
{"material": "amorphous SiO₂/largely crystalline HfO₂ with an oxide layer of 75% Ti and 25% W", "family": "dipole layers between amorphous silica and largely crystalline hafnia", "design": {"dopant": "W", "codopant": "Ti", "share": 75}, "added_cations_1e14_per_cm2": {"Ti": 5.44, "W": 1.81}, "method": "Learned potentials made this structure. NEP89 quenched the two films, and PET-MAD relaxed them, and then, with every mass set to 25 u, melted the middle of the stack at 5000 K, held it at 3200 K for 4.5 ps, cooled it to 1400 K in 9 ps and then to 100 K, and relaxed it. r²SCAN at 500 eV (PAW, Γ point, dipole correction) then relaxed it for up to 12 steps, towards 0.12 eV/Å. Atoms tagged 0 stayed where the potentials put them, and those tagged 2 moved as one body. The undoped stacks' and crystalline oxides' values were calculated beforehand in the DFT code, with the same PAW files. A threshold shift is the vacuum step of a blank, which is the same stack with a layer of HfO₂, less this stack's.", "check_against_measurements": "This method missed its check: for six elements, differences between mean shifts were 0.32 V off, where 0.25 was allowed and predicting no change gives 0.44. That supports a large change's direction, and not its size. The other quantities are unchecked. Measured with Ti alone, in other stacks: about +0.25 V for 1 nm of its oxide (Maeng et al., Applied Physics Letters 96, 082905, 2010). No measured shift was compared for W.", "limits": "There is no silicon channel, gate metal or fixed charge, and the layer was put at the interface by hand. The potentials have no explicit long-range electrostatics. PET-MAD's energies favour large dipoles more than r²SCAN's do, so it probably exaggerates differences between layers. The slab's free faces can set its gap. The melt's height is fixed by an assumed volume for each oxide, which the added thickness mostly repeats.", "note": "This is one small glass. Its step scatters from glass to glass by 0.6 to 1.2 V, depending on the layer, so only the mean of many is a prediction. A state's shares are as the DFT code divides it among the atoms, and another division would give other shares.", "zero_of_the_shifts": "The blank only adds HfO₂ to HfO₂, which should shift nothing, yet its vacuum step lies 0.26 ± 0.05 V from that of the stack with no layer, for an unknown cause. So the zero of these shifts is unsure by about that much, and those from the blank were mostly more negative than the measured ones. This layer's mean shift is negative from the blank and positive from the stack with no layer, so the calculation doesn't show which way it moves a threshold.", "threshold_shift_of_all_cells_V": {"mean": -0.244, "standard_error": 0.078, "cells": 125, "mean_from_the_stack_with_no_layer": 0.011}, "r2SCAN": {"vacuum_step_hafnia_less_silica_eV": -1.53, "slab_gap_eV": 2.814, "highest_filled_state_shares": {"Si": 0.0, "O": 0.95, "Hf": 0.05, "Ti": 0.0, "W": 0.0}, "lowest_empty_state_shares": {"Si": 0.0, "O": 0.34, "Hf": 0.03, "Ti": 0.22, "W": 0.41}, "threshold_shift_V": -0.097, "largest_force_left_eV_per_angstrom": 0.111, "dopants": {"Ti": {"effective_coordination_number": 4.38, "oxygen_bond_angstrom": 1.873, "share_of_its_oxygens_on_Si": 0.24, "share_of_its_oxygens_on_Hf": 0.62}, "W": {"effective_coordination_number": 4.41, "oxygen_bond_angstrom": 1.846, "share_of_its_oxygens_on_Si": 0.0, "share_of_its_oxygens_on_Hf": 0.56}}, "Si_O_Si_bridges": 45, "oxygens_on_one_Si": 7, "O_O_bonds": 0}, "structure_from_the_learned_potentials": {"cell_angstrom": [10.5, 10.5, 30.0], "elements": "Si Si O O Si O O Si O Si Si Si O O O O Si Si O O O O Si O O O O O Si O Si O O O O O Si O Si O Si O O O O O O O O O Si O Si Si Si Si O Si O O O O O Si Si O O O O O O Si O O O O O O Hf O O O O O Hf O O Hf O Hf O O Hf O O O Hf Hf O Hf Hf O O Hf O O O O Hf Hf O Hf Hf Hf O O O O Hf O O O O O O O Hf O Hf Hf O O Hf O O O O Hf Hf Hf O Hf O O O O O O O Ti O O O O O Ti Ti W Ti Ti O O W O O O O O Ti O", "tags": "10011110111001011101001010100101101010011100011111101000111000010011101011221221211222222111112112122221121222212121111222111111212221212121112211111111111111111111111111", "positions_angstrom": [[7.155, 4.612, 13.235], [10.06, 7.42, 6.596], [2.42, 7.739, 7.735], [3.699, 8.171, 10.06], [2.334, 0.636, 15.17], [0.624, 3.445, 9.744], [6.227, 5.737, 10.219], [6.4, 3.985, 7.143], [6.047, 10.387, 11.192], [2.59, 1.562, 12.165], [8.344, 2.354, 11.914], [7.18, 6.887, 6.29], [9.618, 8.591, 7.648], [4.203, 1.412, 12.125], [2.889, 2.609, 8.659], [0.683, 9.281, 10.015], [0.592, 3.532, 11.361], [7.547, 4.838, 9.843], [6.654, 5.325, 6.2], [0.24, 5.076, 11.706], [2.307, 5.9, 5.939], [6.117, 7.909, 5.559], [5.022, 5.308, 11.224], [0.992, 3.598, 7.133], [4.128, 4.294, 10.319], [8.722, 7.001, 5.73], [9.866, 7.557, 11.592], [6.251, 1.048, 8.707], [8.091, 9.01, 8.013], [5.709, 4.637, 12.521], [3.432, 8.661, 8.585], [2.007, 0.732, 10.91], [3.823, 0.425, 15.85], [0.709, 1.144, 8.58], [7.902, 0.05, 18.522], [4.889, 4.062, 7.712], [9.455, 6.016, 11.483], [2.571, 5.163, 8.413], [4.986, 8.916, 6.184], [1.925, 7.957, 11.987], [1.525, 0.081, 9.507], [0.029, 9.764, 12.562], [0.806, 8.001, 5.692], [0.138, 6.085, 7.357], [6.625, 2.439, 6.562], [9.338, 10.1, 15.279], [8.059, 1.417, 10.572], [8.354, 5.773, 12.739], [9.964, 2.574, 11.973], [8.812, 5.841, 10.015], [3.499, 7.954, 11.632], [2.778, 10.134, 8.578], [0.546, 8.652, 11.511], [1.266, 2.675, 8.468], [3.678, 4.028, 8.779], [6.469, 0.862, 7.082], [4.163, 6.513, 11.884], [5.043, 0.045, 12.443], [7.792, 3.749, 11.003], [7.447, 4.266, 8.342], [7.717, 10.283, 7.026], [4.834, 8.659, 7.791], [3.55, 8.438, 5.498], [7.018, 0.368, 9.993], [1.484, 5.181, 7.188], [7.299, 7.582, 7.776], [2.012, 3.068, 12.025], [7.816, 9.527, 9.51], [2.22, 0.887, 13.59], [5.354, 0.035, 6.157], [4.175, 9.162, 12.463], [2.321, 7.546, 6.12], [2.496, 0.835, 20.797], [5.774, 1.985, 17.453], [3.606, 4.396, 24.451], [6.052, 7.891, 24.499], [7.725, 2.833, 18.766], [6.371, 6.139, 22.687], [7.488, 0.891, 22.967], [2.337, 7.727, 20.873], [3.65, 6.136, 22.49], [8.282, 0.873, 12.904], [4.916, 7.887, 20.739], [8.905, 9.638, 22.49], [7.489, 4.39, 22.973], [8.859, 7.891, 24.447], [3.605, 0.892, 24.442], [2.24, 7.888, 22.968], [6.046, 0.886, 24.492], [9.357, 4.023, 17.527], [5.024, 0.269, 19.657], [7.705, 3.108, 13.303], [8.713, 9.778, 20.335], [10.104, 0.945, 20.409], [8.853, 0.893, 24.443], [2.312, 9.39, 18.874], [1.116, 7.508, 19.228], [10.153, 6.138, 24.076], [1.095, 4.593, 16.936], [2.24, 4.39, 22.973], [4.905, 9.637, 24.07], [6.37, 2.641, 22.684], [1.125, 9.639, 22.689], [8.308, 6.755, 14.873], [2.259, 2.024, 18.573], [6.05, 4.386, 24.502], [9.524, 5.479, 15.986], [8.899, 2.644, 22.49], [4.902, 6.137, 24.078], [2.236, 0.891, 22.971], [3.65, 2.647, 22.492], [8.225, 6.121, 20.088], [7.491, 7.888, 22.972], [6.005, 4.159, 18.473], [1.121, 6.138, 22.681], [2.985, 6.612, 18.588], [8.959, 2.32, 16.52], [7.803, 7.998, 20.716], [8.95, 2.641, 20.393], [8.857, 4.396, 24.448], [3.653, 9.636, 22.486], [1.12, 2.639, 22.681], [7.554, 1.0, 20.822], [10.11, 6.274, 19.626], [2.766, 4.415, 20.826], [7.88, 5.27, 18.22], [1.103, 0.432, 19.174], [4.876, 8.101, 15.496], [10.152, 9.638, 24.078], [3.975, 6.194, 20.398], [0.802, 7.887, 24.498], [0.796, 0.891, 24.5], [4.902, 2.639, 24.077], [5.497, 2.763, 19.993], [0.8, 4.387, 24.498], [7.963, 4.358, 20.934], [3.609, 7.89, 24.441], [3.78, 9.383, 20.324], [10.151, 2.64, 24.075], [2.643, 3.237, 16.979], [0.561, 7.636, 17.257], [3.487, 2.681, 20.193], [6.376, 9.638, 22.679], [8.899, 6.141, 22.49], [10.437, 9.06, 19.75], [5.281, 5.804, 17.143], [1.274, 5.245, 14.232], [7.007, 5.274, 14.711], [7.444, 7.934, 16.166], [5.233, 1.5, 15.711], [4.218, 2.985, 15.648], [10.374, 10.463, 17.476], [7.628, 8.545, 13.747], [6.889, 0.171, 16.053], [2.638, 6.702, 16.012], [0.225, 9.089, 16.175], [6.384, 1.256, 19.132], [0.903, 6.068, 15.661], [6.424, 9.101, 15.165], [8.621, 0.61, 16.806], [4.736, 8.446, 18.128], [5.797, 5.524, 19.871], [4.226, 7.208, 17.012], [10.268, 3.412, 19.136], [10.327, 7.55, 14.871], [3.926, 3.903, 18.422], [1.639, 1.845, 15.951], [5.65, 0.184, 13.95], [8.962, 9.916, 13.433], [1.713, 9.657, 15.456]]}, "structure_after_r2SCAN": {"cell_angstrom": [10.5, 10.5, 30.0], "elements": "Si Si O O Si O O Si O Si Si Si O O O O Si Si O O O O Si O O O O O Si O Si O O O O O Si O Si O Si O O O O O O O O O Si O Si Si Si Si O Si O O O O O Si Si O O O O O O Si O O O O O O Hf O O O O O Hf O O Hf O Hf O O Hf O O O Hf Hf O Hf Hf O O Hf O O O O Hf Hf O Hf Hf Hf O O O O Hf O O O O O O O Hf O Hf Hf O O Hf O O O O Hf Hf Hf O Hf O O O O O O O Ti O O O O O Ti Ti W Ti Ti O O W O O O O O Ti O", "tags": "10011110111001011101001010100101101010011100011111101000111000010011101011221221211222222111112112122221121222212121111222111111212221212121112211111111111111111111111111", "positions_angstrom": [[7.169, 4.625, 13.195], [10.06, 7.42, 6.596], [2.42, 7.739, 7.735], [3.704, 8.155, 10.052], [2.35, 0.652, 15.125], [0.624, 3.456, 9.733], [6.227, 5.75, 10.202], [6.4, 3.985, 7.143], [6.088, 10.39, 11.179], [2.619, 1.601, 12.114], [8.365, 2.375, 11.89], [7.18, 6.887, 6.29], [9.618, 8.591, 7.648], [4.229, 1.449, 12.02], [2.889, 2.609, 8.659], [0.691, 9.279, 10.017], [0.597, 3.553, 11.347], [7.555, 4.869, 9.829], [6.654, 5.325, 6.2], [0.228, 5.099, 11.667], [2.307, 5.9, 5.939], [6.117, 7.909, 5.559], [5.026, 5.32, 11.21], [0.992, 3.598, 7.133], [4.125, 4.308, 10.314], [8.722, 7.001, 5.73], [9.87, 7.587, 11.616], [6.251, 1.048, 8.707], [8.091, 9.01, 8.013], [5.72, 4.623, 12.488], [3.432, 8.661, 8.585], [2.0, 0.75, 10.893], [3.824, 0.441, 15.846], [0.709, 1.144, 8.58], [7.878, 0.102, 18.452], [4.889, 4.062, 7.712], [9.452, 6.05, 11.456], [2.571, 5.163, 8.413], [4.986, 8.916, 6.184], [1.942, 7.97, 11.992], [1.523, 0.082, 9.501], [0.055, 9.796, 12.563], [0.806, 8.001, 5.692], [0.138, 6.085, 7.357], [6.625, 2.439, 6.562], [9.294, 10.107, 15.211], [8.075, 1.46, 10.534], [8.35, 5.798, 12.704], [9.984, 2.583, 11.967], [8.804, 5.895, 9.988], [3.515, 7.966, 11.629], [2.778, 10.134, 8.578], [0.566, 8.668, 11.522], [1.266, 2.675, 8.468], [3.678, 4.028, 8.779], [6.469, 0.862, 7.082], [4.195, 6.533, 11.894], [5.05, 0.083, 12.392], [7.827, 3.79, 10.99], [7.447, 4.266, 8.342], [7.717, 10.283, 7.026], [4.834, 8.659, 7.791], [3.55, 8.438, 5.498], [7.045, 0.384, 9.981], [1.484, 5.181, 7.188], [7.299, 7.582, 7.776], [2.026, 3.102, 11.997], [7.844, 9.541, 9.508], [2.295, 0.922, 13.547], [5.354, 0.035, 6.157], [4.188, 9.197, 12.428], [2.321, 7.546, 6.12], [2.431, 0.893, 20.723], [5.756, 2.039, 17.374], [3.532, 4.456, 24.378], [5.977, 7.95, 24.426], [7.675, 2.881, 18.704], [6.297, 6.198, 22.614], [7.414, 0.95, 22.893], [2.263, 7.78, 20.793], [3.576, 6.195, 22.417], [8.269, 0.873, 12.851], [4.837, 7.946, 20.66], [8.831, 9.698, 22.417], [7.414, 4.449, 22.9], [8.785, 7.95, 24.374], [3.531, 0.951, 24.369], [2.166, 7.947, 22.895], [5.972, 0.946, 24.418], [9.303, 4.057, 17.472], [4.959, 0.33, 19.57], [7.727, 3.123, 13.275], [8.669, 9.826, 20.262], [10.042, 0.988, 20.341], [8.779, 0.952, 24.37], [2.268, 9.456, 18.798], [1.064, 7.561, 19.139], [10.079, 6.198, 24.002], [1.056, 4.615, 16.861], [2.166, 4.449, 22.9], [4.83, 9.696, 23.997], [6.296, 2.7, 22.611], [1.051, 9.699, 22.615], [8.284, 6.79, 14.838], [2.211, 2.078, 18.494], [5.976, 4.445, 24.429], [9.489, 5.531, 15.959], [8.824, 2.703, 22.417], [4.828, 6.197, 24.005], [2.162, 0.95, 22.898], [3.575, 2.706, 22.419], [8.187, 6.179, 20.046], [7.417, 7.948, 22.899], [5.964, 4.22, 18.429], [1.046, 6.198, 22.608], [2.947, 6.678, 18.507], [8.928, 2.347, 16.464], [7.748, 8.058, 20.653], [8.889, 2.688, 20.328], [8.783, 4.456, 24.375], [3.578, 9.696, 22.413], [1.045, 2.699, 22.608], [7.49, 1.047, 20.743], [10.062, 6.335, 19.558], [2.712, 4.461, 20.746], [7.842, 5.314, 18.176], [1.052, 0.49, 19.107], [4.835, 8.131, 15.41], [10.078, 9.697, 24.004], [3.91, 6.247, 20.332], [0.727, 7.946, 24.425], [0.722, 0.95, 24.427], [4.828, 2.698, 24.004], [5.448, 2.804, 19.924], [0.726, 4.446, 24.425], [7.907, 4.407, 20.859], [3.535, 7.949, 24.368], [3.716, 9.452, 20.261], [10.076, 2.699, 24.002], [2.604, 3.266, 16.897], [0.522, 7.683, 17.172], [3.434, 2.729, 20.109], [6.302, 9.697, 22.606], [8.825, 6.2, 22.417], [10.385, 9.118, 19.648], [5.258, 5.85, 17.087], [1.227, 5.246, 14.176], [7.005, 5.295, 14.669], [7.43, 7.984, 16.12], [5.217, 1.541, 15.64], [4.18, 2.997, 15.555], [10.358, 10.51, 17.382], [7.587, 8.552, 13.688], [6.853, 0.193, 16.004], [2.6, 6.732, 15.918], [0.207, 9.144, 16.102], [6.335, 1.309, 19.052], [0.875, 6.099, 15.593], [6.385, 9.129, 15.106], [8.583, 0.636, 16.734], [4.73, 8.481, 18.045], [5.724, 5.56, 19.836], [4.198, 7.248, 16.947], [10.215, 3.458, 19.078], [10.314, 7.56, 14.786], [3.89, 3.938, 18.339], [1.619, 1.851, 15.888], [5.64, 0.248, 13.9], [8.938, 9.905, 13.365], [1.711, 9.672, 15.372]]}, "run_times": ["melt and quench of 2 cells with the learned potential PET-MAD, 64 runs (170 atoms): 3,708 to 6,446 s each on 4 vCPUs (AMD EPYC).", "r²SCAN relaxation, 128 runs (170 atoms): 111 to 1,023 s each on 16 vCPUs (AMD EPYC, Intel Xeon).", "HSE06 single point, 4 runs (170 atoms): 633 to 946 s each on 16 vCPUs (AMD EPYC, Intel Xeon)."]}